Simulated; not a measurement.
{"formula": "Cu4Au3Al", "space_group": "Immm", "property": "orbital make-up of the electronic states", "method": {"name": "r²SCAN, with Löwdin's projections of the states", "program": "our DFT code", "known_error": "In our tests on 61 crystals, our DFT code and VASP agreed within 0.05 eV on a centre and 1 point on a share nine times in ten, but another choice of orbitals often changes a share by 10 to 60% of itself, and typically moves a centre by 0.1 eV, or by 0.3 for an early metal's d and 0.7 for a metal's p."}, "notes": ["Our DFT code projects the states on free atoms' orbitals, made orthogonal by Löwdin's method, and our own script averages over energy, so counts and shares are approximate.", "A shell's centre is the mean energy of the middle 80% of its filled states, over all its element's atoms, and its marks are the means around their 10% and 90% points. Its count includes its share of the bonds, so a formally empty shell has one too.", "Energies are from the Fermi level, and states are counted down to −12 eV, or −17 for Al 3p. A shell may have gaps between its marks, so its centre is a mean and needn't be a level. Weight in a distant band can pull a mark far out, and the centre too.", "Densities of states are of both spins, and are converged to about 5%, except beside narrow peaks and in dips. Those at the Fermi level are averaged over about 0.1 eV, so beside a steep edge they take in its tail.", "These states are calculated without spin–orbit coupling, which would split Au 5d."], "caution": "Some of these results are doubtful; see the notes after them.", "values": {"filled_shells": {"Cu 3d": {"electrons_per_atom": 9.8, "centre_eV": -2.76, "lower_mark_eV": -4.5, "upper_mark_eV": -1.8}, "Au 5d": {"electrons_per_atom": 9.7, "centre_eV": -5.42, "lower_mark_eV": -7.0, "upper_mark_eV": -2.9}, "Al 3p": {"electrons_per_atom": 2.5, "centre_eV": -4.73, "lower_mark_eV": -8.4, "upper_mark_eV": -0.7}}, "states_at_the_fermi_level_per_eV_per_atom": 0.24, "mean_states_per_eV_per_atom_in_ranges_from_the_fermi_level": {"−1.5 to 0 eV": 0.35, "−0.3 to 0 eV": 0.26, "0 to 0.3 eV": 0.25, "0 to 1.5 eV": 0.26}, "shares_at_the_fermi_level_percent": {"Cu 3d": 18, "Al 3p": 18, "Au 5d": 10, "the rest": 53}, "states_at_the_fermi_level_per_eV_per_atom_of_its_element": {"Cu 3d": 0.087, "Au 5d": 0.066, "Al 3p": 0.35}}, "structure": {"cell": {"a": 3.633, "b": 3.97, "c": 15.635}, "sites": [["Cu", "4i", 0, 0, 0.246], ["Cu", "4j", 0.5, 0, 0.1331], ["Au", "2a", 0, 0, 0], ["Au", "4j", 0.5, 0, 0.3684], ["Al", "2c", 0.5, 0.5, 0]], "relaxed_in": "r²SCAN", "starting_structure": "a calculated one from the Alexandria database"}, "ground_state": {"method": "r²SCAN", "program": "our DFT code", "energy_above_hull_meV_per_atom": 14, "magnetic_order": "none"}, "notes_on_the_results": {"notes": ["Within 1.5 eV of the Fermi level the density of states, per eV and atom and averaged over about 0.1 eV, is highest (0.50) at −1.40 eV. Within 1.5 eV of the Fermi level it is lowest (0.23) at the upper end of that range.", "The rest of the states lies in shells that aren't named, such as most elements' outer s, or in no orbital, as between the atoms. At the Fermi level it is so large that the named shells are a poor description. Most metals' empty p shells aren't projected on, so their neighbours' counts and shares take in part of that weight."]}, "run_times": {"this_property": ["Our DFT code, r²SCAN single point with density of states (8 atoms, 10×10×10 k-mesh, 19×19×19 k-mesh for the density of states): 45 s on 16 vCPUs (AMD EPYC)."]}}